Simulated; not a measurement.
{"formula": "LiCrGe2O6", "space_group": "P2_1/c", "property": "the elastic constants, and the bulk, shear and Young's moduli", "method": {"name": "small strains, starting from the crystal as relaxed in vdW-DF3-opt2", "program": "VASP 6.6.1", "run_in": "vdW-DF3-opt2", "as_run": ["VASP strained the relaxed crystal, in vdW-DF3-opt2."], "in_general": "The cell is strained slightly along each independent direction, its atoms are relaxed, and the elastic constants are read from the stresses, in the ground state's own method and magnetic order. The moduli are Hill's means for a dense polycrystal at 0 K. They say how a perfect crystal gives at first, and nothing of when it yields or breaks. Our DFT code, VASP or ABINIT gives the forces and stresses, and our own scripts fit the constants to them. Outside our DFT code they also relax the atoms, and they correct VASP's stress for its cutoff."}, "notes": ["VASP strained the relaxed crystal, in vdW-DF3-opt2."], "values": {"bulk_modulus_in_GPa": 107, "shear_modulus_in_GPa": 57, "Young's_modulus_in_GPa": 146}, "structure": {"cell": {"a": 9.605, "b": 8.717, "c": 5.335, "beta": 103.08}, "sites": [["Li", "4e", 0.2422, 0.0122, 0.4576], ["Cr", "4e", 0.2484, 0.6606, 0.4561], ["Ge", "4e", 0.0549, 0.1578, 0.8294], ["Ge", "4e", 0.4537, 0.1546, 0.2257], ["O", "4e", 0.1138, 0.1825, 0.1689], ["O", "4e", 0.1335, 0.5061, 0.2394], ["O", "4e", 0.1363, 0.667, 0.7371], ["O", "4e", 0.3561, 0.6649, 0.1781], ["O", "4e", 0.3814, 0.204, 0.4949], ["O", "4e", 0.3864, 0.5294, 0.6664]], "relaxed_in": "vdW-DF3-opt2", "starting_structure": "a measured one from the Crystallography Open Database"}, "notes_on_the_results": {"notes": ["Elastic constants in GPa (atoms relaxed under strains of about 1%, x along a and y in the plane of a and b): C₁₁ = 191, C₁₂ = 84.3, C₁₃ = 71.6, C₂₂ = 171, C₂₃ = 63.0, C₃₃ = 166, C₄₄ = 56.6, C₅₅ = 66.8, C₆₆ = 64.1, C₁₅ = 9.1, C₂₅ = 3.4, C₃₅ = −5.0, C₄₆ = 5.1.", "A polycrystal, by Hill's mean: bulk modulus 107 GPa, shear modulus 57.5 GPa, Young's modulus 146 GPa, Poisson's ratio 0.27."]}, "run_times": {"this_calculation": ["The learned potential PET-OMat, finite-difference Hessian to precondition DFT's relaxation, 9 runs (40 atoms): 14 to 24 s each on 4 vCPUs, summing to 3.0 min.", "VASP, vdW-DF3-opt2 relaxation in a fixed cell for the elastic constants, 9 runs (40 atoms, 54 k-points, spin-polarised): from 16 min (2 steps) to 72 min (4 steps) on 32 vCPUs, summing to 6.0 h.", "Together these used 192 vCPU-hours."]}}